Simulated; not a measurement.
{"formula": "Na3Tl3SnCl8", "space_group": "R-3m", "property": "refractive index and optical absorption", "method": {"name": "r²SCAN+rVV10 by independent particles, moved to HSE06's gap, without excitons, local fields, phonons or spin–orbit coupling", "program": "dft", "known_error": "In our tests on 54 crystals with direct gaps over 1.2 eV, it missed the refractive index measured below the gap by 3% on average, while Abbe numbers were about a quarter too high, and absorption near the edge was often only half the measured."}, "notes": ["If p, d or f levels of Tl form a band edge, spin–orbit coupling mixes them, which can brighten a weak or forbidden transition, though not one that parity forbids, and can shrink the spread between polarisations.", "The onsets share the error of HSE06's gap. In our tests on 150 semiconductors to which it gave 1 to 4 eV, HSE06 missed the measured gap by 0.3 eV on average, and was up to about 1 eV too narrow in ionic ones.", "In our tests on five halides of Tl or Pb, HSE06's gap with the coupling was 0.4 to 1.0 eV narrower than the measured one.", "The remaining notes are on the crystal's structure and ground state.", "Without spin–orbit coupling, the gap in r²SCAN+rVV10 of a halide of Tl or Pb is typically about 10% too narrow.", "With spin–orbit coupling a gap in r²SCAN+rVV10 is usually too narrow, so it needn't be nearer the real one than the gap without."], "caution": "Some of these results are doubtful; see the notes after them.", "structure": {"cell": {"a": 8.167, "c": 22.001}, "sites": [["Na", "9d", 0.5, 0, 0.5], ["Tl", "9e", 0.5, 0, 0], ["Sn", "3b", 0, 0, 0.5], ["Cl", "6c", 0, 0, 0.2364], ["Cl", "18h", 0.1688, 0.8312, 0.5704]], "relaxed_in": "r²SCAN+rVV10", "starting_structure": "a calculated one from the Alexandria database"}, "values": {"refractive_index_at_long_wavelengths": 1.91, "electronic_permittivity": 3.63, "refractive_index_at_589_nm": 1.97, "refractive_index_at_589_nm_by_polarisation": {"across c": 1.95, "along c": 1.99}, "birefringence_at_long_wavelengths": 0.035, "birefringence_at_589_nm": 0.039, "abbe_number": 21, "onset_of_direct_absorption_at_1_per_μm_eV": 3.93, "onset_above_band_gap_eV": 0.78, "onset_of_direct_absorption_at_10_per_μm_eV": 4.62, "direct_absorption_at_589_nm_per_μm": 0, "efficiency_of_an_ideal_solar_cell_0.5_μm_thick_by_direct_absorption_percent": 0.1}, "ground_state": {"method": "r²SCAN+rVV10", "program": "dft", "energy_above_hull_meV_per_atom": 52, "magnetic_order": "none"}, "notes_on_the_results": {"notes": ["Every transition is moved up by 0.58 eV, which makes the least direct gap 3.60 eV, as in HSE06. The band gap in HSE06 is 3.15 eV, and without phonons nothing is absorbed between the two.", "The transition across r²SCAN+rVV10's least direct gap, at Γ, is forbidden or nearly so: its Kane energy 2|p|²/m is under 0.01 eV. The first transition at that point whose mean Kane energy is 1 eV or more lies 1.61 eV higher.", "Direct absorption that is under 1 per μm, but can still matter in a thick piece, begins at the least direct gap of 3.60 eV.", "Some polarisation reaches 1 per μm at 3.92 eV, and at 4.17 eV all of them do, a spread of 0.25 eV. By axis, it is first reached at 3.92 eV across c and 4.17 eV along c.", "Up to 11 eV, the mean ε₂, smoothed by 0.1 eV, has a peak of 6.1 at 6.9 eV.", "Sunlight (AM1.5G) offers 1.2 mA/cm² above the band gap of 3.15 eV, of which a film 500 nm thick on a mirror, with no reflection at its front, absorbs 0.0 by direct transitions. With only the radiative loss of a perfect absorber with that gap, a film's efficiency would be 0.1%. With so indirect a gap a real film also absorbs with a phonon's help, as silicon does, and could be far more efficient.", "Spin–orbit coupling, which is left out, narrows the least direct gap by 0.14 eV, and may move the onsets by as much."]}, "run_times": {"this_property": ["HSE06 single point with band energies (15 atoms, 25 k-points, bands at 4 k-points): 22 s on 16 vCPUs (AMD EPYC).", "r²SCAN+rVV10 single point with independent-particle optics (15 atoms, 50 k-points, 144 bands, k·p interpolation between the k-points): 93 s on 4 vCPUs (Intel Xeon).", "r²SCAN+rVV10 single point with independent-particle optics (15 atoms, 50 k-points, 1 k-point for the optics, 33 empty bands): 44 s on 4 vCPUs (Intel Xeon).", "Together these used 15 vCPU-minutes."]}}